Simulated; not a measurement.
{"formula": "SrS2", "space_group": "I4/mcm", "property": "lattice thermal conductivity", "of": {"temperature_K": 300}, "method": {"name": "the phonons' Boltzmann equation with three-phonon, four-phonon and isotope scattering, and wave-like tunnelling between branches, on forces from r²SCAN", "program": "Our DFT code, phono3py 4.13 and FourPhonon 1.3, with our own scripts for the force constants", "known_error": "In our test of r²SCAN near 300 K on 44 crystals that are bonded in three dimensions, it lay typically 13% above single crystals' measured values and 50% above polycrystals', and one in ten was off by a factor of 2."}, "notes": ["The conductivity is a mean over directions, for the perfect lattice as it is at 0 K, whether or not that survives to this temperature.", "The force constants were fitted to the forces in 108 randomly displaced supercells, with Born charges found by perturbation theory in our DFT code with r²SCAN.", "The strongest bonds set the cubic forces' share, which says little of a loosely held atom.", "The carriers' medians are weighted by the heat that each mode carries, and that of the free path needn't be the product of the other two. These medians follow whichever modes still carry the heat, so more scattering can raise them.", "Branches are counted from the lowest at each wavevector.", "The phonons' mesh has 2,178 wavevectors, and a listed mode's share of the heat is that of all its equivalent wavevectors together. The modes nearest Γ also stand for the longer waves that the mesh misses, so their shares, and those of the lowest frequencies, depend on the mesh.", "Tunnelling between branches is in the conductivity, and is left out of the shares of the heat and of the medians.", "The grains' walls are taken to scatter every phonon. The values by axis within one grain have the bulk crystal's tunnelling.", "Wavevectors q are in the reciprocal axes of the conventional cell.", "The remaining notes are on the crystal's structure and ground state.", "The measured crystal that matches it was made under high pressure, and may be only metastable at normal pressure.", "The gap in r²SCAN is typically 20 to 30% too narrow, by our tests."], "caution": "The crystal's structure or ground state is in some doubt; see the notes after the results.", "values": {"conductivity_W_per_m_K": 4.7, "conductivity_by_axis_W_per_m_K": {"a": 4.8, "b": 4.8, "c": 4.3}, "isotopically_pure_conductivity_W_per_m_K": 4.7, "conductivity_in_100_nm_grains_W_per_m_K": 3.3, "conductivity_by_axis_within_one_100_nm_grain_W_per_m_K": {"a": 3.4, "b": 3.4, "c": 3.0}, "frequency_below_which_heat_is_carried_in_100_nm_grains_cm-1": {"50%": 84, "90%": 154}, "percent_of_heat_by_the_lowest_three_branches_in_100_nm_grains": 59, "lattice_thermal_diffusivity_mm2_per_s": 2.9, "isochoric_heat_capacity_MJ_per_m3_K": 1.59, "heat_carriers": {"median_free_path_nm": 22, "median_speed_km_per_s": 3.0, "median_lifetime_ps": 7.1, "percent_of_heat_capacity_that_carries_half_the_heat": 1.7}, "frequency_below_which_heat_is_carried_cm-1": {"50%": 71, "90%": 141}, "percent_of_heat_by_frequency_cm-1": {"0 to 20": 5, "20 to 40": 22, "40 to 60": 15, "60 to 80": 16, "80 to 100": 14, "100 to 120": 10, "120 to 140": 8, "140 to 160": 4, "160 to 180": 2, "over 180": 4}, "percent_of_heat_by_branch": {"1": 19, "2": 22, "3": 28, "4": 5, "5": 7, "6": 6, "7 to 18": 14}, "modes_that_carry_the_most_heat": [{"branch": 3, "at": "q = (1/11, 0, 0)", "equivalent_wavevectors": 4, "frequency_cm-1": 25, "speed_km_per_s": 5.0, "lifetime_ps": 81, "percent_of_heat": 4.4}, {"branch": 1, "at": "q = (1/11, 0, 1/9)", "equivalent_wavevectors": 8, "frequency_cm-1": 21, "speed_km_per_s": 3.0, "lifetime_ps": 130, "percent_of_heat": 4.3}, {"branch": 3, "at": "q = (0, 0, 1/9)", "equivalent_wavevectors": 2, "frequency_cm-1": 25, "speed_km_per_s": 5.2, "lifetime_ps": 140, "percent_of_heat": 4.1}, {"branch": 2, "at": "q = (1/11, 0, 0)", "equivalent_wavevectors": 4, "frequency_cm-1": 20, "speed_km_per_s": 4.0, "lifetime_ps": 72, "percent_of_heat": 2.5}, {"branch": 3, "at": "q = (1/11, 1/11, 0)", "equivalent_wavevectors": 4, "frequency_cm-1": 42, "speed_km_per_s": 5.9, "lifetime_ps": 32, "percent_of_heat": 2.1}, {"branch": 3, "at": "q = (2/11, 1/11, 1/9)", "equivalent_wavevectors": 16, "frequency_cm-1": 65, "speed_km_per_s": 5.3, "lifetime_ps": 9.2, "percent_of_heat": 1.4}, {"branch": 3, "at": "q = (2/11, 1/11, 0)", "equivalent_wavevectors": 8, "frequency_cm-1": 63, "speed_km_per_s": 5.5, "lifetime_ps": 15, "percent_of_heat": 1.3}, {"branch": 1, "at": "q = (2/11, 1/11, 0)", "equivalent_wavevectors": 8, "frequency_cm-1": 30, "speed_km_per_s": 3.9, "lifetime_ps": 26, "percent_of_heat": 1.1}], "heat_capacity_weighted_anharmonic_linewidth_percent_of_frequency": 1.9, "cubic_forces_at_classical_thermal_displacements_percent_of_harmonic": 19, "four_phonon_percent_of_heat_carrying_phonons_scattering": 7, "tunnelling_percent_of_conductivity": 3}, "structure": {"cell": {"a": 6.128, "c": 7.683}, "sites": [["Sr", "4a", 0, 0, 0.25], ["S", "8h", 0.1218, 0.6218, 0]], "relaxed_in": "r²SCAN", "starting_structure": "a measured one from the Crystallography Open Database"}, "ground_state": {"method": "r²SCAN", "program": "our DFT code", "energy_above_hull_meV_per_atom": 22, "magnetic_order": "none"}, "notes_on_the_results": {"notes": ["The conductivity would be 8% higher without four-phonon scattering, and unchanged in the relaxation-time approximation.", "Our own correction for the longest sound waves, which phono3py's mesh samples poorly, gives 9% of the conductivity.", "Tunnelling isn't calculated again for the mean values without four-phonon scattering, with one isotope of each element and in grains, but is held at 0.16 W/(m K).", "By the fitted force constants, the lowest optical mode at Γ is 89 cm⁻¹, with 52% of its kinetic energy on S and 48% on Sr; and the lowest mode of the waves that double the cell, at q = (1/2, 1/2, 0), is 65 cm⁻¹, moving the atoms mostly perpendicular to c, with 87% of its kinetic energy on Sr and 13% on S.", "A separate calculation of its harmonic spectrum, by frozen waves, found no imaginary mode at its own wavevectors.", "The remaining notes are on the crystal's structure and ground state.", "Only estimates put some other structures of this formula higher, so one may still be lower. They rest partly on a stored DFT result in ABINIT's r²SCAN, shifted by a fit to the scale of our DFT code's r²SCAN, and partly on a structure that a learned potential relaxed, and DFT didn't."]}, "run_times": {"this_property": ["Drawing of randomly displaced supercells: 1 s on 4 vCPUs (AMD EPYC).", "Our DFT code, r²SCAN single point, 110 runs: from 8 s (18 atoms, 12 k-points) to 29 s (30 atoms, 12 k-points) on 4 vCPUs (AMD EPYC), summing to 31 min.", "Our DFT code, r²SCAN single point, 2 runs (30 atoms, 16 k-points): 11 to 12 s each on 16 vCPUs (AMD EPYC).", "Our DFT code, r²SCAN DFPT permittivity and Born charges with their ground state (6 atoms, 5×5×5 k-mesh, further k-points of its own for the field's response): 20 s on 4 vCPUs (AMD EPYC).", "phono3py and FourPhonon, phonon Boltzmann transport with three-phonon scattering and randomly sampled four-phonon processes, after a fit of force constants to given forces (6 atoms, 2,178 three-phonon q-points): 2.9 min on 16 vCPUs (AMD EPYC).", "Together these used 3.0 vCPU-hours."]}}